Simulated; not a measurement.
{"formula": "Cs2Pb2O3", "space_group": "I2_13", "property": "refractive index and optical absorption", "method": {"name": "r²SCAN with spin–orbit coupling, by independent particles, with the shift that would give HSE06's gap without the coupling, and without excitons, local fields or phonons", "program": "dft", "known_error": "In our tests it missed 15 measured gaps of compounds of Tl, Pb or Bi by 0.4 eV on average, mostly too low, and eight refractive indices were 4% too high."}, "notes": ["Each transition is smeared by 0.1 eV, which limits how well an onset is placed.", "The remaining notes are on the crystal's structure and ground state.", "The gap in r²SCAN+rVV10 is typically 20 to 30% too narrow, by our tests.", "With spin–orbit coupling a gap in r²SCAN+rVV10 is usually too narrow, so it needn't be nearer the real one than the gap without."], "caution": "Some of these results are doubtful; see the notes after them.", "values": {"refractive_index_at_long_wavelengths": 2.14, "electronic_permittivity": 4.56, "refractive_index_at_589_nm": 2.33, "abbe_number": null, "onset_of_direct_absorption_at_1_per_μm_eV": 1.95, "onset_above_band_gap_eV": 0.11, "onset_of_direct_absorption_at_10_per_μm_eV": 3.14, "direct_absorption_at_589_nm_per_μm": 1.7, "efficiency_of_an_ideal_solar_cell_0.5_μm_thick_by_direct_absorption_percent": 21.7}, "structure": {"cell": {"a": 9.004}, "sites": [["Cs", "8a", 0.0064, 0.0064, 0.0064], ["Pb", "8a", 0.2405, 0.2405, 0.2405], ["O", "12b", 0.2588, 0, 0.25]], "relaxed_in": "r²SCAN+rVV10", "starting_structure": "a calculated one from the Materials Project"}, "ground_state": {"method": "r²SCAN+rVV10", "program": "dft", "energy_above_hull_meV_per_atom": 0, "magnetic_order": "none"}, "notes_on_the_results": {"notes": ["Every transition is moved up by 0.42 eV, which without the coupling would make the least direct gap 2.46 eV, as in HSE06. The coupling narrows r²SCAN's least direct gap by 0.62 eV, to 1.43 eV, which the shift makes 1.84 eV. It narrows r²SCAN's band gap by 0.62 eV, and the same change turns the 2.46 eV in HSE06 into 1.84 eV.", "Up to 9 eV, the mean ε₂, smoothed by 0.1 eV, has peaks of 3.5 at 3.6 eV and 4.8 at 4.4 eV.", "Light of 589 nm lies above the direct gap, so the index there is the real part of a complex one, which we haven't tested and which can change fast with the wavelength. The index rises by 0.0888 from 656 to 486 nm, for an Abbe number of 15.0, which doesn't count, since the crystal absorbs at or near those wavelengths.", "Sunlight (AM1.5G) offers 18.5 mA/cm² above the band gap of 1.84 eV, of which a film 500 nm thick on a mirror, with no reflection at its front, absorbs 15.3. With only the radiative loss of a perfect absorber with that gap, a film's efficiency would be 21.7%.", "Without the coupling, by the same functional and shift, absorption would reach 1 per μm at 2.47 eV, which is 0.01 eV above its band gap of 2.46 eV; the index at 589 nm would be 2.28; a film's efficiency would be 12.6%."]}, "run_times": {"this_property": ["r²SCAN single point, 2 runs (14 atoms): 9 s (3×3×3 k-mesh) and 11 s (5×5×5 k-mesh) on 4 vCPUs (Intel Xeon 6975P-C).", "r²SCAN single point with band energies, 2 runs (14 atoms, 3×3×3 k-mesh): 7 s (bands at 2 k-points) and 20 s (bands at 22 k-points) on 4 vCPUs (Intel Xeon 6975P-C).", "HSE06 single point with band energies (14 atoms, 3×3×3 k-mesh, bands at 3 k-points): 21 s on 16 vCPUs (AMD EPYC).", "r²SCAN+SOC single point with band energies (14 atoms, 3×3×3 k-mesh, with a search for the band edges over many further k-points): 12 s on 16 vCPUs (Intel Xeon).", "r²SCAN+SOC single point with independent-particle optics (14 atoms, 32 k-points, 4,000-point k-mesh for the optics, 260 bands): 13 min on 16 vCPUs (Intel Xeon).", "r²SCAN single point with independent-particle optics (14 atoms, 32 k-points, 4,000-point k-mesh for the optics, 130 bands): 1.8 min on 16 vCPUs (Intel Xeon).", "r²SCAN single point with independent-particle optics (14 atoms, 4×4×4 k-mesh, 130 bands, k·p interpolation between the k-points): 62 s on 4 vCPUs (Intel Xeon).", "Together these used 4.3 vCPU-hours."]}}